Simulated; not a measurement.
{"formula": "Ba3Zn4Al4", "space_group": "I-43m", "property": "Bader charges", "method": {"name": "r²SCAN, with Bader's analysis of the density", "program": "our DFT code", "known_error": "In our tests on over 100 crystals, our DFT code's and VASP's mean charges of an element differed by 0.01 e in the median, and by about 0.3 e at most, in perchlorates, where our DFT code's match a calculation with all the electrons."}, "notes": ["A Bader charge is not an oxidation state: in a salt it's usually smaller, and in an alloy it also counts how the atoms share the space.", "Our own script averages the atoms' charges, and gives any maximum of the density on a bond between two like atoms of a non-metal or metalloid to those atoms.", "Electrons between the atoms, as in an electride, count as an atom's unless the density has a maximum there."], "structure": {"cell": {"a": 8.216}, "sites": [["Ba", "6b", 0, 0.5, 0.5], ["Zn", "8c", 0.182, 0.182, 0.182], ["Al", "8c", 0.3648, 0.3648, 0.3648]], "relaxed_in": "r²SCAN", "starting_structure": "a calculated one from the Alexandria database"}, "values": {"mean_charges_e": {"Ba": 1.13, "Zn": -1.19, "Al": 0.34}, "mean_basin_volumes_Å3": {"Ba": 29.0, "Zn": 28.4, "Al": 19.2}}, "ground_state": {"method": "r²SCAN", "program": "our DFT code", "energy_above_hull_meV_per_atom": 52, "magnetic_order": "none"}, "run_times": {"this_property": ["Our DFT code, r²SCAN single point with Bader charges (11 atoms, 7×7×7 k-mesh): 24 s on 4 vCPUs (AMD EPYC)."]}}